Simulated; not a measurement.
{"material": "amorphous SiO₂/largely crystalline HfO₂ with an oxide layer of 75% Gd and 25% Mg", "family": "dipole layers between amorphous silica and largely crystalline hafnia", "design": {"dopant": "Gd", "codopant": "Mg", "share": 25}, "added_cations_1e14_per_cm2": {"Gd": 5.44, "Mg": 1.81}, "method": "Learned potentials made this structure. NEP89 quenched the two films, and PET-MAD relaxed them, and then, with every mass set to 25 u, melted the middle of the stack at 5000 K, held it at 3200 K for 4.5 ps, cooled it to 1400 K in 9 ps and then to 100 K, and relaxed it. r²SCAN in VASP at 420 eV (PAW, Γ point, dipole correction) then relaxed it for up to 12 steps, towards 0.12 eV/Å. Atoms tagged 0 stayed where the potentials put them, and those tagged 2 moved as one body. A threshold shift is the vacuum step of a blank, which is the same stack with a layer of HfO₂, less this stack's. The learned potential is poor for open 4f shells, so it melted Y in place of Gd, and only the DFT relaxation tells the two apart. There Gd is trivalent, with its 4f electrons held in the core, so their levels are left out of the gap. Our DFT code has no PAW file of Eu, Gd or Yb with 4f in the core, so VASP calculated these cells. The undoped ones are our DFT code's.", "check_against_measurements": "This method missed its check: for six elements, differences between mean shifts were 0.32 V off, where 0.25 was allowed and predicting no change gives 0.44. That supports a large change's direction, and not its size. The other quantities are unchecked. Measured with Gd alone, in other stacks: about −0.35 V from a cap of unknown dose, though +0.11 V without the gate's silicon overlayer (Caraveo-Frescas et al., Applied Physics Letters, 2012).", "limits": "There is no silicon channel, gate metal or fixed charge, and the layer was put at the interface by hand. The potentials have no explicit long-range electrostatics. PET-MAD's energies favour large dipoles more than r²SCAN's do, so it probably exaggerates differences between layers. The slab's free faces can set its gap. The melt's height is fixed by an assumed volume for each oxide, which the added thickness mostly repeats.", "note": "This is one small glass. Its step scatters from glass to glass by 0.6 to 1.2 V, depending on the layer, so only the mean of many is a prediction. A state's shares are of its weight inside VASP's PAW spheres, and another division would give other shares.", "zero_of_the_shifts": "The blank only adds HfO₂ to HfO₂, which should shift nothing, yet its vacuum step lies 0.26 ± 0.05 V from that of the stack with no layer, for an unknown cause. So the zero of these shifts is unsure by about that much, and those from the blank were mostly more negative than the measured ones.", "threshold_shift_of_all_cells_V": {"mean": -0.456, "standard_error": 0.075, "cells": 126, "mean_from_the_stack_with_no_layer": -0.186}, "r2SCAN": {"vacuum_step_hafnia_less_silica_eV": -0.418, "slab_gap_eV": 3.55, "highest_filled_state_shares": {"O": 0.93, "Si": 0.0, "Hf": 0.07, "Gd": 0.0, "Mg": 0.0}, "lowest_empty_state_shares": {"O": 0.57, "Si": 0.33, "Hf": 0.01, "Gd": 0.09, "Mg": 0.0}, "threshold_shift_V": -1.967, "largest_force_left_eV_per_angstrom": 0.169, "dopants": {"Gd": {"effective_coordination_number": 4.87, "oxygen_bond_angstrom": 2.256, "share_of_its_oxygens_on_Si": 0.73, "share_of_its_oxygens_on_Hf": 0.32}, "Mg": {"effective_coordination_number": 4.35, "oxygen_bond_angstrom": 2.033, "share_of_its_oxygens_on_Si": 0.78, "share_of_its_oxygens_on_Hf": 0.44}}, "Si_O_Si_bridges": 36, "oxygens_on_one_Si": 23, "O_O_bonds": 0}, "structure_from_the_learned_potentials": {"cell_angstrom": [10.5, 10.5, 29.0], "elements": "O Si Si Si O O O Si O O O Si Si O Si O Si Si Si O Si O O Si O O O Si Si O O O O O Si O O Si O O Si O O O O Si O O Si O O O O Si O Si O O O Si Si O O Si O O O O O O O O Hf O O Hf O O O O Hf O O Hf Hf O Hf O O O Hf O Hf O O O O O Hf O Hf O O O Hf O O Hf O O Hf Hf O O Hf O O O O Hf Hf O O O O Hf O Hf O O Hf O O O Hf O O O Hf O Hf O O Hf Gd Gd O O O Mg O Gd O O Gd O O O O Gd Gd O Mg", "tags": "1110001111100100011011100101100111000101100000110010101100000111001000012121221112122112221111122121211122121111212222112211112222121122222211211111111111111111111", "positions_angstrom": [[3.729, 3.67, 14.735], [4.173, 2.342, 13.802], [6.462, 7.24, 9.201], [1.159, 3.825, 5.98], [6.919, 7.622, 5.996], [6.469, 1.469, 6.217], [6.917, 6.258, 10.318], [5.077, 3.244, 11.179], [0.496, 0.308, 10.811], [8.085, 0.509, 11.171], [3.318, 9.405, 11.075], [8.874, 3.632, 6.306], [10.361, 4.846, 8.481], [9.142, 9.627, 16.468], [3.841, 4.795, 5.784], [1.033, 4.197, 7.567], [7.846, 0.888, 6.895], [7.046, 0.958, 10.026], [4.502, 9.52, 9.982], [4.77, 3.497, 5.385], [10.464, 10.09, 15.626], [10.402, 4.411, 10.019], [2.641, 8.889, 13.573], [8.081, 8.376, 6.88], [1.217, 0.791, 8.217], [9.012, 7.372, 14.548], [1.856, 8.238, 7.398], [3.28, 4.719, 16.017], [0.577, 10.426, 9.339], [8.982, 2.022, 6.599], [10.392, 9.069, 8.85], [4.005, 2.398, 12.17], [0.968, 8.873, 16.152], [10.129, 3.461, 17.912], [2.26, 1.358, 7.114], [3.602, 4.779, 7.383], [3.718, 9.927, 8.608], [3.776, 9.853, 14.251], [2.317, 4.683, 5.192], [6.379, 2.405, 10.574], [7.537, 9.876, 16.414], [7.567, 8.204, 8.439], [1.594, 2.268, 5.966], [10.159, 4.002, 5.354], [4.715, 6.122, 5.462], [6.066, 3.047, 6.268], [5.771, 2.328, 13.996], [5.651, 0.118, 10.156], [0.318, 7.854, 7.873], [0.245, 6.421, 8.647], [1.184, 7.889, 11.723], [8.157, 9.908, 6.339], [5.08, 9.866, 13.376], [4.162, 3.597, 8.326], [3.285, 1.034, 14.393], [8.097, 7.441, 13.19], [7.372, 3.883, 5.744], [3.384, 2.216, 7.927], [7.768, 0.681, 8.48], [3.17, 9.232, 7.231], [5.41, 7.195, 6.472], [4.172, 3.8, 9.92], [5.285, 8.122, 9.97], [2.765, 8.193, 12.054], [5.585, 6.609, 7.987], [2.811, 0.039, 6.338], [3.647, 6.883, 12.041], [9.612, 7.793, 6.752], [8.996, 4.578, 7.628], [4.389, 8.449, 6.54], [5.712, 3.369, 7.84], [9.152, 7.128, 11.984], [4.266, 10.43, 23.38], [1.976, 8.393, 20.077], [5.739, 10.432, 21.995], [2.928, 0.875, 16.64], [2.974, 8.688, 23.752], [8.259, 6.93, 21.8], [7.084, 1.626, 20.109], [7.5, 8.691, 20.103], [0.6, 1.558, 18.538], [8.262, 3.431, 21.802], [10.157, 10.148, 18.903], [4.267, 3.431, 23.382], [6.851, 5.184, 22.286], [2.307, 2.491, 17.756], [0.406, 5.437, 18.335], [5.734, 6.932, 21.992], [0.168, 1.68, 23.803], [0.167, 8.682, 23.805], [5.966, 1.762, 18.275], [9.582, 5.126, 19.85], [8.421, 3.503, 19.646], [9.494, 1.819, 19.79], [1.81, 5.132, 19.889], [3.013, 10.432, 21.794], [5.414, 8.68, 23.808], [2.152, 10.433, 18.166], [9.518, 3.431, 23.383], [4.133, 4.352, 17.354], [1.6, 5.185, 22.281], [1.659, 2.001, 20.154], [6.959, 3.497, 18.133], [8.155, 4.599, 15.131], [1.604, 1.683, 22.279], [0.483, 6.934, 21.99], [6.765, 6.543, 13.371], [6.854, 1.681, 22.288], [4.76, 1.432, 16.793], [3.818, 9.468, 15.828], [7.971, 6.501, 16.038], [8.367, 6.868, 19.76], [5.738, 3.432, 21.995], [7.031, 5.209, 20.146], [1.603, 8.684, 22.278], [0.488, 10.433, 21.989], [0.165, 5.182, 23.805], [5.412, 5.182, 23.808], [6.006, 5.827, 16.145], [3.134, 3.325, 19.561], [9.516, 6.932, 23.382], [8.265, 10.425, 21.802], [7.569, 6.396, 18.018], [10.052, 7.361, 18.817], [4.7, 7.141, 18.333], [8.358, 0.02, 19.732], [3.011, 3.434, 21.798], [9.521, 10.429, 23.381], [8.225, 5.184, 23.756], [8.228, 1.684, 23.757], [1.034, 8.742, 18.355], [2.971, 5.187, 23.752], [6.815, 8.422, 16.246], [9.984, 5.916, 16.531], [6.852, 8.682, 22.285], [3.007, 6.941, 21.796], [0.486, 3.434, 21.99], [2.975, 1.684, 23.751], [4.264, 6.933, 23.38], [5.415, 1.681, 23.808], [3.176, 6.742, 19.619], [4.362, 5.036, 19.82], [8.225, 8.681, 23.758], [5.746, 5.355, 18.299], [6.158, 4.552, 14.285], [1.248, 6.8, 15.232], [1.927, 6.881, 17.916], [7.221, 0.083, 17.939], [10.278, 10.193, 14.042], [5.517, 6.389, 11.69], [7.804, 9.004, 12.919], [10.179, 3.928, 15.487], [1.668, 4.657, 16.296], [0.59, 1.02, 16.238], [9.859, 9.408, 12.095], [7.296, 0.492, 15.321], [0.509, 5.207, 13.792], [3.448, 6.26, 15.478], [5.548, 4.45, 12.123], [0.286, 5.81, 11.681], [6.877, 0.435, 13.251], [4.555, 2.042, 19.542], [4.853, 7.658, 16.358]]}, "structure_after_r2SCAN": {"cell_angstrom": [10.5, 10.5, 29.0], "elements": "O Si Si Si O O O Si O O O Si Si O Si O Si Si Si O Si O O Si O O O Si Si O O O O O Si O O Si O O Si O O O O Si O O Si O O O O Si O Si O O O Si Si O O Si O O O O O O O O Hf O O Hf O O O O Hf O O Hf Hf O Hf O O O Hf O Hf O O O O O Hf O Hf O O O Hf O O Hf O O Hf Hf O O Hf O O O O Hf Hf O O O O Hf O Hf O O Hf O O O Hf O O O Hf O Hf O O Hf Gd Gd O O O Mg O Gd O O Gd O O O O Gd Gd O Mg", "tags": "1110001111100100011011100101100111000101100000110010101100000111001000012121221112122112221111122121211122121111212222112211112222121122222211211111111111111111111", "positions_angstrom": [[3.96, 3.093, 14.691], [4.42, 1.924, 13.619], [6.474, 7.233, 9.195], [1.159, 3.825, 5.98], [6.919, 7.622, 5.996], [6.469, 1.469, 6.217], [6.968, 6.242, 10.29], [5.121, 3.138, 11.111], [0.53, 0.296, 10.813], [8.13, 0.501, 11.094], [3.414, 9.329, 11.1], [8.874, 3.632, 6.306], [10.361, 4.846, 8.481], [9.596, 9.248, 16.23], [3.841, 4.795, 5.784], [1.033, 4.197, 7.567], [7.846, 0.888, 6.895], [7.073, 0.972, 9.992], [4.545, 9.537, 9.963], [4.77, 3.497, 5.385], [10.941, 9.74, 15.464], [10.473, 4.254, 9.95], [2.898, 8.409, 13.516], [8.081, 8.376, 6.88], [1.217, 0.791, 8.217], [9.438, 7.072, 14.292], [1.856, 8.238, 7.398], [3.736, 4.252, 15.897], [0.526, 10.46, 9.326], [8.982, 2.022, 6.599], [10.392, 9.069, 8.85], [4.102, 2.164, 12.032], [1.445, 8.532, 15.976], [10.647, 3.066, 17.692], [2.26, 1.358, 7.114], [3.602, 4.779, 7.383], [3.718, 9.927, 8.608], [4.123, 9.332, 14.108], [2.317, 4.683, 5.192], [6.43, 2.44, 10.405], [7.993, 9.471, 16.177], [7.567, 8.204, 8.439], [1.594, 2.268, 5.966], [10.159, 4.002, 5.354], [4.715, 6.122, 5.462], [6.066, 3.047, 6.268], [6.024, 1.898, 13.705], [5.655, 0.161, 10.187], [0.318, 7.854, 7.873], [0.245, 6.421, 8.647], [1.434, 7.663, 11.526], [8.157, 9.908, 6.339], [5.363, 9.206, 13.149], [4.162, 3.597, 8.326], [3.676, 0.514, 14.187], [8.473, 7.028, 12.958], [7.372, 3.883, 5.744], [3.384, 2.216, 7.927], [7.768, 0.681, 8.48], [3.17, 9.232, 7.231], [5.41, 7.195, 6.472], [4.161, 3.773, 9.926], [5.354, 8.175, 9.905], [2.985, 7.957, 11.903], [5.585, 6.609, 7.987], [2.811, 0.039, 6.338], [3.842, 6.64, 11.769], [9.612, 7.793, 6.752], [8.996, 4.578, 7.628], [4.389, 8.449, 6.54], [5.712, 3.369, 7.84], [9.509, 6.639, 11.779], [4.91, 9.998, 23.075], [2.591, 7.974, 19.815], [6.382, 9.999, 21.69], [3.466, 0.497, 16.44], [3.617, 8.255, 23.447], [8.902, 6.497, 21.495], [7.678, 1.209, 19.809], [8.106, 8.268, 19.827], [1.159, 1.15, 18.308], [8.905, 2.998, 21.497], [10.717, 9.735, 18.624], [4.91, 2.998, 23.077], [7.494, 4.751, 21.981], [2.855, 2.101, 17.484], [0.978, 5.057, 18.069], [6.377, 6.499, 21.688], [0.811, 1.248, 23.498], [0.81, 8.249, 23.5], [6.533, 1.354, 18.027], [10.162, 4.722, 19.567], [9.034, 3.085, 19.336], [10.065, 1.387, 19.53], [2.405, 4.724, 19.576], [3.656, 9.999, 21.489], [6.058, 8.247, 23.503], [2.707, 10.05, 17.948], [10.162, 2.998, 23.078], [4.663, 3.922, 17.19], [2.243, 4.753, 21.976], [2.269, 1.595, 19.871], [7.516, 3.084, 17.847], [8.671, 4.237, 14.848], [2.247, 1.25, 21.974], [1.126, 6.501, 21.685], [7.141, 6.166, 13.282], [7.497, 1.248, 21.983], [5.312, 0.962, 16.56], [4.272, 8.971, 15.67], [8.493, 6.115, 15.782], [8.973, 6.457, 19.476], [6.382, 2.999, 21.69], [7.645, 4.784, 19.853], [2.246, 8.251, 21.973], [1.131, 10.0, 21.684], [0.808, 4.75, 23.5], [6.055, 4.75, 23.503], [6.541, 5.403, 15.979], [3.73, 2.932, 19.288], [10.16, 6.499, 23.077], [8.908, 9.992, 21.497], [8.12, 6.039, 17.76], [10.659, 6.962, 18.57], [5.283, 6.724, 18.103], [8.925, -0.402, 19.447], [3.654, 3.001, 21.493], [10.165, 9.996, 23.076], [8.868, 4.751, 23.451], [8.871, 1.251, 23.452], [1.619, 8.354, 18.135], [3.614, 4.754, 23.447], [7.29, 8.015, 15.986], [10.47, 5.55, 16.294], [7.495, 8.249, 21.98], [3.65, 6.508, 21.491], [1.129, 3.001, 21.685], [3.618, 1.251, 23.446], [4.907, 6.5, 23.076], [6.058, 1.248, 23.503], [3.764, 6.326, 19.35], [4.958, 4.64, 19.591], [8.868, 8.248, 23.453], [6.34, 4.944, 18.093], [6.597, 4.104, 14.17], [1.836, 6.458, 15.074], [2.508, 6.523, 17.619], [7.713, -0.352, 17.702], [10.764, 9.896, 13.882], [5.734, 6.173, 11.762], [8.155, 8.583, 12.601], [10.686, 3.517, 15.269], [2.139, 4.324, 16.237], [1.067, 0.662, 16.077], [10.244, 9.061, 12.007], [7.712, 0.095, 15.09], [1.051, 4.853, 13.663], [4.018, 5.727, 15.233], [5.604, 4.264, 12.136], [0.778, 5.47, 11.563], [7.101, -0.036, 13.047], [5.136, 1.65, 19.28], [5.398, 7.206, 16.151]]}, "run_times": ["melt and quench of 2 cells with the learned potential PET-MAD, 64 runs (163 atoms): 2,871 to 4,697 s each on 4 vCPUs (AMD EPYC).", "r²SCAN relaxation in VASP, 126 runs (163 atoms): 988 to 4,144 s each on 16 vCPUs (AMD EPYC, Intel Xeon).", "HSE06 single point in VASP, 4 runs (163 atoms): 1,244 to 1,640 s each on 16 vCPUs (AMD EPYC, Intel Xeon)."]}